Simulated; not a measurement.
{"formula": "RbAcHgO3", "space_group": "P2_1/m", "property": "effective masses", "method": {"name": "r²SCAN without spin–orbit coupling or phonons, as the bare bands' conductivity masses, averaged over each edge's carriers at 300 K", "program": "The DFT code and BoltzTraP2 26.3.1"}, "notes": ["A carrier's mass is the harmonic mean over directions.", "The distance to the next band is the least at one k-point, among the states within 0.1 eV of the edge.", "Spin–orbit coupling on its heavy atoms can change the masses markedly.", "Coordinates of k are in the reciprocal axes of the conventional cell.", "The remaining notes are on the crystal's structure and ground state.", "The gap in r²SCAN is typically 20 to 30% too narrow, by our tests.", "With spin–orbit coupling a gap in r²SCAN is usually too narrow, so it needn't be nearer the real one than the gap without."], "caution": "Some of these results are doubtful; see the notes after them.", "structure": {"cell": {"a": 7.27, "b": 3.95, "c": 9.882, "beta": 103.44}, "sites": [["Rb", "2e", 0.027, 0.25, 0.3354], ["Hg", "2e", 0.2743, 0.25, 0.9972], ["Ac", "2e", 0.4754, 0.25, 0.6631], ["O", "2e", 0.2189, 0.25, 0.7941], ["O", "2e", 0.334, 0.25, 0.2026], ["O", "2e", 0.6633, 0.25, 0.4804]], "relaxed_in": "r²SCAN", "starting_structure": "a calculated one from the Alexandria database"}, "values": {"electron_mass_mₑ": 0.8, "electron_masses_by_direction_mₑ": {"at 2° from the normal to the ab plane": 0.64, "at 2° from a": 0.9, "along b": 0.91}, "electron_density_of_states_mass_mₑ": 0.76, "effective_density_of_conduction_states_at_300_K_per_cm3": 1.7e+19, "conduction_bottom_at": "Γ", "distance_to_the_next_conduction_band_eV": 0.16, "hole_mass_mₑ": 3.3, "hole_masses_by_direction_mₑ": {"at 2° from c": 1.9, "along b": 3.1, "at 2° from the normal to the bc plane": 12}, "hole_density_of_states_mass_mₑ": 6.1, "effective_density_of_valence_states_at_300_K_per_cm3": 3.7e+20, "valence_top_at": "zone-boundary point k = (0, 0.5, 0.5)", "distance_to_the_next_valence_band_eV": 0.0}, "ground_state": {"method": "r²SCAN", "program": "dft", "energy_above_hull_meV_per_atom": 52, "magnetic_order": "none"}, "notes_on_the_results": {"notes": ["Two bands meet at the valence top, to within 5 meV."], "on_the_method": {"known_error": "We have no test on bands as narrow as its holes', whose masses depend strongly on the functional, and whose real carriers often hop as small polarons, while in our tests the electrons' masses of 12 semiconductors were 8% off HSE06's."}}, "run_times": {"this_property": ["r²SCAN single point with band energies, 2 runs (12 atoms, 36 k-points): 21 s (bands at 1 k-point) and 46 s (bands at 56 k-points) on 4 vCPUs (Intel Xeon).", "r²SCAN single point with band energies, 4 runs (12 atoms, 36 k-points): from 14 s (bands at 320 k-points) to 44 s (bands at 291 k-points) on 16 vCPUs, summing to 2.0 min.", "BoltzTraP2, band interpolation and Boltzmann transport (12 atoms, 8 bands, 568 irreducible k-points): 5 s on 4 vCPUs (AMD EPYC).", "Together these used 37 vCPU-minutes."]}}